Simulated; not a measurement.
{"formula": "Sr2ZnP2", "space_group": "Cmc2_1", "property": "Bader charges", "method": {"name": "r²SCAN+rVV10, with Bader's analysis of the density", "program": "our DFT code", "known_error": "In our tests on over 100 crystals, our DFT code's and VASP's mean charges of an element differed by 0.01 e in the median, and by about 0.3 e at most, in perchlorates, where our DFT code's match a calculation with all the electrons."}, "notes": ["Sites are numbered by element in the order of the structure's list, and are given only where an element's atoms differ by 0.05 e or more.", "A Bader charge is not an oxidation state: in a salt it's usually smaller, and in an alloy it also counts how the atoms share the space.", "Our own script averages the atoms' charges, and gives any maximum of the density on a bond between two like atoms of a non-metal or metalloid to those atoms.", "The remaining notes are on the crystal's structure and ground state.", "The gap in r²SCAN+rVV10 is typically 20 to 30% too narrow, by our tests."], "structure": {"cell": {"a": 4.197, "b": 16.093, "c": 7.395}, "sites": [["Sr", "4a", 0, 0.0348, 0], ["Sr", "4a", 0, 0.2064, 0.3281], ["Zn", "4a", 0, 0.4054, 0.1412], ["P", "4a", 0, 0.165, 0.7215], ["P", "4a", 0, 0.4385, 0.7982]], "relaxed_in": "r²SCAN+rVV10", "starting_structure": "a calculated one from the Alexandria database"}, "values": {"mean_charges_e": {"Sr": 1.41, "Zn": 0.43, "P": -1.63}, "charges_of_unlike_sites_e": {"P1": -1.59, "P2": -1.67}, "mean_basin_volumes_Å3": {"Sr": 19.7, "Zn": 16.1, "P": 34.7}}, "ground_state": {"method": "r²SCAN+rVV10", "program": "our DFT code", "energy_above_hull_meV_per_atom": 0, "magnetic_order": "none"}, "run_times": {"this_property": ["Our DFT code, r²SCAN+rVV10 single point with Bader charges (10 atoms, 160 k-points): 25 s on 4 vCPUs (AMD EPYC)."]}}